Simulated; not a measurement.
{"formula": "Ba3ZnPtO6", "space_group": "R-3c", "property": "large polarons", "method": {"name": "r²SCAN, by Fröhlich's model and Feynman's solution of it, from the band masses, the Born charges and the vibrations at Γ", "program": "dft", "known_error": "In our tests on six simple semiconductors and halides, the electrons' coupling lay within 20% of the value that follows from measurements in five (listed by Devreese, arXiv:cond-mat/0004497) and was half of it in CuCl (whose measured phonon we took from memory), and holes, edges of d or f bands and compounds of Pb, Bi or Po weren't tested."}, "notes": ["Spin–orbit coupling is left out. Where an edge is made of the levels of Pt, other than s levels, it can change that carrier's mass severalfold, and the other values change with the mass.", "Masses are in electron masses, at the polar phonons' energy from each band edge, and α is the Fröhlich coupling. The model leaves out short-range forces, which can trap a carrier whatever its α.", "Here k is in the reciprocal vectors of the cell that is given.", "The remaining notes are on the crystal's structure and ground state.", "In our tests on compounds of Rh, Ir, Pd, Pt or Au with oxygen or a halogen, the gap in r²SCAN was typically 30 to 50% narrower than HSE06's, which may itself be too wide.", "With spin–orbit coupling a gap in r²SCAN is usually too narrow, so it needn't be nearer the real one than the gap without."], "structure": {"cell": {"a": 10.118, "c": 11.49}, "sites": [["Ba", "18e", 0.3621, 0, 0.25], ["Zn", "6a", 0, 0, 0.25], ["Pt", "6b", 0, 0, 0], ["O", "36f", 0.0161, 0.1619, 0.3856]], "relaxed_in": "r²SCAN", "starting_structure": "a guess, made by putting other elements into another crystal's structure, and relaxing or resizing it with learned potentials"}, "values": {"electron_frohlich_coupling": 7.28, "electron_polaron_binding_meV": null, "electron_polaron_mass_m_e": null, "hole_frohlich_coupling": 4.54, "hole_polaron_binding_meV": 213, "hole_polaron_mass_m_e": null, "mean_longitudinal_polar_phonon_meV": 44}, "ground_state": {"method": "r²SCAN", "program": "dft", "energy_above_hull_meV_per_atom": 0, "magnetic_order": "none"}, "notes_on_the_results": {"notes": ["ε∞ is 4.69 and ε₀ is 15.2, and 1/ε∞ − 1/ε₀, as a mean over directions, is 0.148. The longitudinal polar modes that screen most lie between 21 and 75 meV. One mean stands for them only roughly.", "Electrons, at Γ: the conductivity mass is 6.6, and α uses ⟨√m⟩² = 7.4, over 2 bands. Summed over the polar modes, α is 7.28, and with a mean phonon of 44 meV the length √(ħ/2mω) is 3.4 Å. The polaron is bound by 378 meV, and its mass is 120. The bands' mixing, which is left out, would make the polaron heavier. By direction and band, the masses run from about 3.2 to 20 or more, so one mass stands for them only roughly. The polaron's binding and mass count as no value, since so strongly coupled a carrier may well trap itself and hop, which a large polaron's model doesn't describe. Many carriers would lie further from the edge than the band was followed, so the conductivity mass and the polaron's mass are rough.", "Holes, at the zone-boundary point k = (0.5, 0.5, 0): the conductivity mass is 2.6, and α uses ⟨√m⟩² = 2.8. Summed over the polar modes, α is 4.54, and with a mean phonon of 44 meV the length √(ħ/2mω) is 5.6 Å. The polaron is bound by 213 meV, and its mass is 11. With the band's anisotropy, the coupling adds to the polaron's mass, to first order, as α = 5.60 would in a round band. By direction and band, the masses run from about 1.2 to 16 or more, so one mass stands for them only roughly. The polaron's mass counts as no value, since at so strong a coupling it rises steeply with any error in α, and the carrier may trap itself.", "Each band within 0.12 eV of an edge is calculated out to 0.4 Å⁻¹ from it, and interpolated smoothly between the calculated directions. The conductivity mass is from the carriers' mean squared speed in those bands, by Boltzmann's weights. Their kT is set to two fifths of the phonons' energy, so that a parabolic band's current would be carried at that energy.", "For the coupling and the range of masses, a band is taken as a parabola in each direction, which understates α and the polaron's mass where it flattens further out. Where it doesn't reach the phonons' energy, the parabola is fitted where it comes nearest to that, and is rough. In the coupling, a split-off band counts by its Boltzmann factor at 300 K, or is left out if it's over 0.04 eV away and flat in some direction. A polaron's mass is the conductivity mass times the factor that Feynman's whole solution gives for the ellipsoid that best fits its band."]}, "run_times": {"this_property": ["r²SCAN DFPT Γ-point phonons, permittivity and Born charges with their ground state (22 atoms, 32 k-points, further k-points of its own for the field's response): 36 s on 16 vCPUs (AMD EPYC).", "r²SCAN single point with band energies, 2 runs (22 atoms, 32 k-points): 9 s (bands at 56 k-points) and 9 s (bands at 105 k-points) on 16 vCPUs.", "Together these used 14 vCPU-minutes."]}}